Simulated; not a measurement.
{"formula": "CuNb3O8", "space_group": "P2_1/c", "property": "electric field gradients and quadrupole couplings", "method": {"name": "r²SCAN", "program": "dft", "known_error": "In our tests on 74 crystals, 83 quadrupole couplings of various elements lay typically 10% from the measured ones, and within 25% four times in five, though small ones can be far off."}, "notes": ["The gradients are for atoms at rest. Vzz is the tensor's principal value of largest size. A coupling is the size of eQVzz/h, for the isotope's tabulated quadrupole moment Q (Stone, IAEA, INDC(NDS)-0833, 2021). A site's number counts its element's sites in the structure's order.", "The remaining notes are on the crystal's structure and ground state.", "r²SCAN binds monovalent Cu in oxides too weakly against divalent Cu and the metal, by about 0.1 eV for each Cu atom in our test against measurement. So it makes Cu₂O unstable against CuO and Cu, though the real one is stable.", "r²SCAN puts Cu's and Ag's filled d levels too high, so such a compound's gap is typically 0.8 to 1.5 eV too narrow, and can close."], "caution": "Some of these results are doubtful; see the notes after them.", "values": {"sites": {"Cu": {"Vzz_1e21_V_per_m2": -0.69, "asymmetry": 0.38, "Vzz_axis": "at 53° to its shortest bond (to O)", "isotope": "63Cu", "quadrupole_coupling_size_MHz": 3.65, "highest_NQR_line_MHz": 1.87}, "Nb1": {"Vzz_1e21_V_per_m2": 7.9, "asymmetry": 0.1, "isotope": "93Nb", "quadrupole_coupling_size_MHz": 61.1, "highest_NQR_line_MHz": 10.2}, "Nb2": {"Vzz_1e21_V_per_m2": 5.41, "asymmetry": 0.65, "isotope": "93Nb", "quadrupole_coupling_size_MHz": 41.9, "highest_NQR_line_MHz": 6.73}, "Nb3": {"Vzz_1e21_V_per_m2": 7.1, "asymmetry": 0.66, "isotope": "93Nb", "quadrupole_coupling_size_MHz": 54.9, "highest_NQR_line_MHz": 8.82}, "O1": {"Vzz_1e21_V_per_m2": 3.39, "asymmetry": 0.74, "isotope": "17O", "quadrupole_coupling_size_MHz": 2.1, "highest_NQR_line_MHz": 0.579}, "O2": {"Vzz_1e21_V_per_m2": -3.18, "asymmetry": 0.65, "isotope": "17O", "quadrupole_coupling_size_MHz": 1.97, "highest_NQR_line_MHz": 0.551}, "O3": {"Vzz_1e21_V_per_m2": 3.27, "asymmetry": 0.74, "isotope": "17O", "quadrupole_coupling_size_MHz": 2.03, "highest_NQR_line_MHz": 0.56}, "O4": {"Vzz_1e21_V_per_m2": -2.77, "asymmetry": 0.43, "isotope": "17O", "quadrupole_coupling_size_MHz": 1.72, "highest_NQR_line_MHz": 0.498}, "O5": {"Vzz_1e21_V_per_m2": -2.54, "asymmetry": 0.54, "isotope": "17O", "quadrupole_coupling_size_MHz": 1.57, "highest_NQR_line_MHz": 0.449}, "O6": {"Vzz_1e21_V_per_m2": -2.31, "asymmetry": 0.69, "isotope": "17O", "quadrupole_coupling_size_MHz": 1.43, "highest_NQR_line_MHz": 0.398}, "O7": {"Vzz_1e21_V_per_m2": -1.91, "asymmetry": 0.55, "isotope": "17O", "quadrupole_coupling_size_MHz": 1.18, "highest_NQR_line_MHz": 0.337}, "O8": {"Vzz_1e21_V_per_m2": 2.67, "asymmetry": 0.95, "isotope": "17O", "quadrupole_coupling_size_MHz": 1.65, "highest_NQR_line_MHz": 0.44}}}, "structure": {"cell": {"a": 7.523, "b": 5.047, "c": 15.314, "beta": 107.36}, "sites": [["Cu", "4e", 0.2407, 0.244, 0.0801], ["Nb", "4e", 0.0164, 0.7448, 0.1645], ["Nb", "4e", 0.2479, 0.7494, 0.4242], ["Nb", "4e", 0.4912, 0.2378, 0.3323], ["O", "4e", 0.0032, 0.0692, 0.0987], ["O", "4e", 0.085, 0.581, 0.7844], ["O", "4e", 0.1475, 0.0734, 0.4527], ["O", "4e", 0.2349, 0.6025, 0.155], ["O", "4e", 0.2782, 0.078, 0.8452], ["O", "4e", 0.3507, 0.6028, 0.5388], ["O", "4e", 0.416, 0.0725, 0.2182], ["O", "4e", 0.4585, 0.5736, 0.8995]], "relaxed_in": "r²SCAN", "starting_structure": "a calculated one from the Materials Project"}, "ground_state": {"method": "r²SCAN", "program": "dft", "energy_above_hull_meV_per_atom": 18, "magnetic_order": "none"}, "notes_on_the_results": {"notes": ["By Löwdin's projections, Cu's d orbitals hold 9.69 electrons, and dxy + dx²−y² − (dxz + dyz)/2 − dz² is 0.00, with z along the axis of Vzz. These counts move charge from anions to cations, so they compare only between sites with like neighbours, and to about 0.03 electron. A positive imbalance makes Vzz more positive, but uneven p orbitals, which aren't counted, often outweigh it.", "Where the asymmetry is near 1, Vzz's sign and axis say little."]}, "run_times": {"this_property": ["r²SCAN single point with electric field gradients (48 atoms, 64 k-points): 40 s on 16 vCPUs (Intel Xeon).", "r²SCAN single point (48 atoms, 64 k-points): 46 s on 16 vCPUs (Intel Xeon).", "Together these used 23 vCPU-minutes."]}}